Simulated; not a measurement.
{"formula": "Pd4Cu3Te", "space_group": "Fmmm", "property": "electric field gradients and quadrupole couplings", "method": {"name": "r²SCAN", "program": "our DFT code", "known_error": "In our tests on 74 crystals, 83 quadrupole couplings of various elements lay typically 10% from the measured ones, and within 25% four times in five, though small ones can be far off."}, "notes": ["The gradients are for atoms at rest. Vzz is the tensor's principal value of largest size. A coupling is the size of eQVzz/h, for the isotope's tabulated quadrupole moment Q (Stone, IAEA, INDC(NDS)-0833, 2021). A site's number counts its element's sites in the structure's order.", "Spin–orbit coupling is left out, which can move the gradients at and beside Te. In our tests it moved some heavy elements' by next to nothing, and Bi's in Bi₂Se₃ by over half.", "The gradient at Pd is what is left of large parts that cancel. In our repeats of gradients over 0.3 × 10²¹ V/m² that passed our other checks, our DFT code's and VASP's sizes differed by over a quarter at 3 of 36 sites of Pd and 12 of 55 of Pt."], "caution": "Some of these results are doubtful; see the notes after them.", "values": {"sites": {"Pd": {"Vzz_1e21_V_per_m2": 5.6, "asymmetry": 0.45, "isotope": "105Pd", "quadrupole_coupling_size_MHz": 89.4, "highest_NQR_line_MHz": 25.9}, "Cu1": {"Vzz_1e21_V_per_m2": 1.98, "asymmetry": 0.47, "Vzz_axis": "along a (towards a neighbouring Te)", "isotope": "63Cu", "quadrupole_coupling_size_MHz": 10.5, "highest_NQR_line_MHz": 5.46}, "Cu2": {"Vzz_1e21_V_per_m2": 1.86, "asymmetry": 0.57, "Vzz_axis": "along c (along its bonds to Cu and Te)", "isotope": "63Cu", "quadrupole_coupling_size_MHz": 9.9, "highest_NQR_line_MHz": 5.21}, "Te": {"Vzz_1e21_V_per_m2": 7.66, "asymmetry": 0.11}}}, "structure": {"cell": {"a": 5.809, "b": 7.119, "c": 11.261}, "sites": [["Pd", "16j", 0.25, 0.25, 0.1277], ["Cu", "4a", 0, 0, 0], ["Cu", "8i", 0, 0, 0.2427], ["Te", "4b", 0, 0, 0.5]], "relaxed_in": "r²SCAN", "starting_structure": "a calculated one from the Alexandria database"}, "ground_state": {"method": "r²SCAN", "program": "our DFT code", "energy_above_hull_meV_per_atom": 62, "magnetic_order": "none"}, "notes_on_the_results": {"notes": ["By Löwdin's projections, Cu1's d orbitals hold 9.83 electrons, and dxy + dx²−y² − (dxz + dyz)/2 − dz² is +0.01, with z along the axis of Vzz; Cu2's d orbitals hold 9.80 electrons, and dxy + dx²−y² − (dxz + dyz)/2 − dz² is 0.00, with z along the axis of Vzz. These counts move charge from anions to cations, so they compare only between sites with like neighbours, and to about 0.03 electron. A positive imbalance makes Vzz more positive, but uneven p orbitals, which aren't counted, often outweigh it.", "At Pd and Te, a coarser mesh of k-points may change the gradient by up to a quarter, or by 0.04 × 10²¹ V/m² where it is small."]}, "run_times": {"this_property": ["Our DFT code, r²SCAN single point with electric field gradients, 2 runs (8 atoms): 18 s (1,536 k-points) and 33 s (3,888 k-points) on 16 vCPUs (AMD EPYC).", "Our DFT code, r²SCAN single point (8 atoms, 720 k-points): 46 s on 4 vCPUs (AMD EPYC).", "Together these used 17 vCPU-minutes."]}}